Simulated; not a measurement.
{"material": "A free film of wurtzite (P6₃mc) ZnO with (0001) faces, 4 layers of cations thick, at its crystal's own lattice, bare", "series": ["A free film of wurtzite (P6₃mc) ZnO with (0001) faces, at its crystal's own lattice, bare. What changes is the thickness.", "A free film of a compound in the phase wurtzite (P6₃mc) with (0001) faces, 4 layers of cations thick, at its crystal's own lattice, bare. What changes is the compound."], "method": "Plane-wave PAW DFT in VASP 6.6.1, with static nuclei and a 600 eV cutoff, on a neutral periodic film of Zn4O4 with 14 Å of vacuum and a dipole correction. It was cut from the crystal's r²SCAN+rVV10 structure (indexed on a cell of 3.231, 3.231 and 5.200 Å at 90.0°, 90.0° and 120.0°), with a face of 3.231 × 3.231 Å at 60.0°. Energies are on a 3×6 k-mesh that is shifted off Γ. Levels are on a 6×6 one with Γ, which can miss a band's edge, and so are HSE06's energies, as differences from r²SCAN+rVV10's. One-shot HSE06 is HSE06's energy and levels on r²SCAN+rVV10's orbitals, without self-consistency. There is no vibrational energy, substrate or electrode. The learned potential PET-MAD, with an electrostatic term of ours, relaxed 224 arrangements of a face on 1 cut between the layers of cations, with the inside held, and then 33 whole films. It also relaxed 1 start made from the forms that like films take at another thickness or strain, in a smaller cell or in a like compound. With steps from PET-MAD, r²SCAN+rVV10 relaxed 4 structures, and this is the lowest. The others ended +0.00, +0.00 and +0.00 eV from it. One that only DFT keeps may have little or no barrier against leaving its phase. No larger cell was searched, and no other phase unless this film or a like one fell into it. Every atom was free, with no symmetry. The other functionals' values are single points on that structure and on its crystal's. By our own marks, a film keeps its phase if at most a twentieth of its middle layers' bonds break, as few are new, and as vectors they lie within 0.28 Å of the crystal's on average. A bond that moves by over 1.2 Å counts as broken.", "known_errors": ["r²SCAN+rVV10's bare surface energies, as means over Wulff shapes, against 17 measured on oxides, nearly all by calorimetry on powders: 28% off on average (our mark is 25%), and 7 are too large in size; the changes between them are 79% off (mark 50%), and 37 of 49 go the right way. This missed our marks. The measurements disagree too: monoclinic ZrO2 has 3.45 J/m² by its heat of solution (Radha et al., 2009), and 1.93 by that of adsorbing water (Drazin and Castro, 2015).", "r²SCAN+rVV10's shifts of the outer atoms, against 18 from diffraction on TiO2, Al2O3, MgO and ZnO: 64% off on average (our mark is 40%), and 12 are too large in size; 16 of 18 have the right sign. This missed our marks.", "The crystals' ionisation energies in HSE06, one-shot or self-consistent, against 9 from photoemission on oxides and GaN: 7% off on average (our mark is 10%), and 3 are too large in size; the changes between them are 71% off (mark 50%), and 24 of 27 go the right way. This missed our marks.", "A search with twice the effort, from another seed, found a lower form, by over 0.02 J/m², in 0 of 40 bare films that keep their phase. The largest gain was 0.00 J/m², or 0% of their mean surface energy.", "The records give the forms so found, but a film with no such start may have missed as much.", "In PBEsol, Quantum ESPRESSO's energies for each area differ from VASP's by 1.1% on average, in 82 of our bare films.", "On average over the 27 of our bare ZnO films that had both, one-shot HSE06 differs from self-consistent HSE06 by 0.4% in the energy for each area, +0.32 eV (+5.0%) in the ionisation energy and +0.09 eV (+3.4%) in the gap."], "doubts": ["Some of these results are doubtful; see the notes after them."], "thickness_at_the_crystal's_density_nm": 1.04, "r²SCAN+rVV10_phase": "Of the 12 bonds that its middle has as cut, it has broken 0, and it has made 0 new. As vectors they lie 0.59 Å from the crystal's. The coordination there is 3.1. So it has left its phase, as it was cut. Of the compound's crystals that we calculated, each turned and strained to fit, the nearest to its middle is layered hexagonal (P6₃/mmc), with the atoms a root-mean-square 0.02 Å off, and the next is wurtzite (P6₃mc), at 0.31 Å.", "energies": {"about": "The film's energy over that of its crystal, for the area of its two faces, so it's their mean.", "excess_energy_J_per_m2": {"r²SCAN+rVV10": 1.408, "r²SCAN": 1.263, "PBEsol": 1.137, "LDA": 1.12, "one-shot HSE06": 1.163, "HSE06": 1.165, "spread_as_percent_of_the_main_value": 20}, "the_compound's_usual_phase": "wurtzite (P6₃mc)", "the_film's_energy_over_that_phase's_crystal_meV_per_cation": {"r²SCAN+rVV10": 397.2, "r²SCAN": 356.2, "PBEsol": 320.7, "LDA": 315.9, "one-shot HSE06": 328.2, "HSE06": 328.7}}, "r²SCAN+rVV10_stress": {"about": "The film's stress beyond its crystal's, as the mean of its two faces. It's positive where a face would shrink, and x is along the cell's first axis.", "excess_stress_N_per_m": {"xx": -8.08, "yy": -8.07, "xy": 0.0}}, "r²SCAN+rVV10_polarisation": {"the_crystal's_bound_charge_by_formal_charges": "0.48 e on each face of the cell (85 μC/cm²), positive on the top"}, "levels_eV": {"the_top's_vacuum_over_the_bottom's": {"r²SCAN+rVV10": 0.0, "r²SCAN": 0.0, "PBEsol": 0.0, "LDA": 0.0, "HSE06": 0.0}, "about_the_edges": "Against the vacuum beside each face. The film's own edges are its last filled and first empty levels, wherever in the film they lie.", "the_film's_own_edges": {"r²SCAN+rVV10": {"top": {"ionisation_energy": 5.3, "electron_affinity": 3.66}, "bottom": {"ionisation_energy": 5.3, "electron_affinity": 3.66}, "gap": 1.64}, "one-shot HSE06": {"top": {"ionisation_energy": 6.44, "electron_affinity": 3.34}, "bottom": {"ionisation_energy": 6.45, "electron_affinity": 3.34}, "gap": 3.11}, "HSE06": {"top": {"ionisation_energy": 6.09, "electron_affinity": 3.08}, "bottom": {"ionisation_energy": 6.1, "electron_affinity": 3.08}, "gap": 3.01}}}, "r²SCAN+rVV10_structure": {"about": "Coordinations are Hoppe's effective ones, with their weighted bond lengths. An anion's charge is Bader's, with its hydrogens'. A face's anions are those down to 1.2 Å under its outer layer of cations.", "space_group_within_0.05_A": "C2/m", "its_cut_leaves_two_like_faces": false, "the_crystal": {"coordination": 4.0, "bond_A": 1.969, "bader_charge_e": 1.27, "anions": ["2 O on 4 cations at 1.97 Å, -1.27 e"]}, "layers_of_cations_from_the_top": {"coordination": [3.1, 3.1, 3.1, 3.1], "bond_A": [1.873, 1.875, 1.875, 1.873], "bader_charge_e": [1.27, 1.28, 1.28, 1.27]}, "spacings_between_them_A": [2.362, 2.435, 2.36], "their_changes_from_the_crystal's_percent": [-9.2, -6.4, -9.2], "each_face's_anions_and_any_foreign_ones_inside": {"top": ["1 O on 3 cations at 1.87 Å, -1.26 e"], "bottom": ["1 O on 3 cations at 1.87 Å, -1.26 e"]}, "cell_A": [[3.231, 0.0, 0.0], [1.615, 2.798, 0.0], [0.0, 0.0, 21.3]], "fractional_positions": {"O": "0.3334 0.3335 0.6705; 0.6636 0.6692 0.5564; 0.3246 0.3413 0.4435; 0.6534 0.6773 0.3295", "Zn": "0.6668 0.6668 0.6680; 0.3303 0.3358 0.5571; 0.6579 0.6746 0.4428; 0.3202 0.3440 0.3320"}}, "notes_on_the_results": {"doubts": ["This film has left the phase that it was cut from, so its values are those of what it became, and its energy for each area isn't that phase's surface energy. "]}, "run_times": ["a crystal's r²SCAN+rVV10 relaxation in VASP, with steps from PET-MAD, 4 runs (2 to 4 atoms): 198 to 322 s each on 8 vCPUs (AMD EPYC).", "a search of the faces with the learned potential PET-MAD, 2 runs (8 atoms): 57 to 74 s each on 16 vCPUs (Intel Xeon).", "a film's r²SCAN+rVV10 relaxation in VASP, with steps from PET-MAD, 4 runs (8 atoms): 249 to 1,974 s each on 8 vCPUs (AMD EPYC, Intel Xeon).", "relaxations with the learned potential PET-MAD (8 atoms): 24 s on 8 vCPUs (AMD EPYC).", "a film's single points in VASP, in r²SCAN+rVV10, r²SCAN, PBEsol and the LDA, with Bader's charges by critic2 (8 atoms): 259 s on 8 vCPUs (Intel Xeon).", "a film's one-shot HSE06 single point in VASP, after one in r²SCAN+rVV10 (8 atoms): 204 s on 8 vCPUs (Intel Xeon).", "a film's HSE06 single point in VASP, after one in r²SCAN+rVV10 (8 atoms): 1,119 s on 16 vCPUs (AMD EPYC).", "a crystal's single points in VASP, in r²SCAN+rVV10, r²SCAN, PBEsol and the LDA, with Bader's charges by critic2, 2 runs (4 atoms): 164 to 258 s each on 8 vCPUs (AMD EPYC).", "a crystal's one-shot HSE06 single point in VASP, after one in r²SCAN+rVV10, 2 runs (4 atoms): 316 to 370 s each on 8 vCPUs (AMD EPYC).", "a crystal's HSE06 single point in VASP, after one in r²SCAN+rVV10, 2 runs (4 atoms): 1,230 to 2,383 s each on 32 vCPUs (AMD EPYC).", "a crystal's r²SCAN+rVV10 relaxation in VASP, with steps from PET-MAD (8 atoms): 727 s on 16 vCPUs (AMD EPYC)."]}